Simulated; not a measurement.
{"formula": "Hg2VF8", "space_group": "C2/m", "property": "magnetic ground state among collinear orders", "method": {"name": "r²SCAN+U (U = 1 eV on V)", "program": "dft", "known_error": "On oxides and halides with a U in our tests, it told rightly whether a magnet has a net moment or is an antiferromagnet in 158 of 184, missed measured ordered moments by 0.3 μB on average, and gave an order to 10 of 11 that really have none. Its competing phases and elements may have used any of our builds. Put on one zero, their energies agreed within 0.13 meV per atom in nine of ten, but about one magnetic run in fifty ended in another state."}, "notes": ["The moments are spins alone, and a site's is that within a sphere whose radius is about 0.4 of its atom's shortest bond.", "The values with spin–orbit coupling rest on a further run, with no atom moved and the spins started along c. All the others leave it out.", "In our tests on five chlorides and bromides, the gap in r²SCAN with a U was up to 1.5 eV too narrow. We have tested no fluoride, whose gap may be several eV too narrow.", "A U can give moments to a compound with one d electron that really has none, as it does the metal SrVO₃, and VO₂, whose ions really pair."], "caution": "Some of these results are doubtful; see the notes after them.", "values": {"magnetic_order": "antiferromagnetic", "kind_of_order_is_decided_in_this_method": true, "net_moment_μB_per_formula_unit": 0.0, "site_moments_μB": {"V": [0.76, -0.76]}, "with_spin_orbit": {"sizes_of_spin_moments_μB": {"V": 0.76}}, "without_it_on_the_same_k_points": {"sizes_of_spin_moments_μB": {"V": 0.76}}, "list_of_orders": [{"order": "the ground state's order (spins opposed in none of the V–V pairs at 4.57 Å and all at 6.00 Å)", "energy_meV_per_magnetic_atom": -0.9}, {"order": "spins opposed in none of the V–V pairs at 4.57 Å and half at 6.00 Å", "energy_meV_per_magnetic_atom": -0.4}, {"order": "spins opposed in all of the V–V pairs at 4.57 Å and none at 6.00 Å", "energy_meV_per_magnetic_atom": -0.1}, {"order": "parallel spins", "energy_meV_per_magnetic_atom": 0}]}, "structure": {"cell": {"a": 9.491, "b": 7.348, "c": 4.571, "beta": 110.13}, "sites": [["Hg", "4i", 0.3402, 0, 0.635], ["V", "2a", 0, 0, 0], ["F", "4i", 0.1156, 0, 0.7662], ["F", "4i", 0.4059, 0, 0.1862], ["F", "8j", 0.1292, 0.1748, 0.2587]], "relaxed_in": "r²SCAN+U (U = 1 eV on V)", "starting_structure": "a calculated one from the Alexandria database"}, "ground_state": {"method": "r²SCAN+U", "program": "dft", "energy_above_hull_meV_per_atom": 0}, "notes_on_the_results": {"notes": ["By their coarse meshes of k-points, the list's energies can be several meV off.", "The crystal's relaxation moved far from the starting structure.", "Spins are parallel out to 4.57 Å, and opposed in all of the V–V pairs at 6.00 Å and in all at 6.48 Å. The spins form alternating (100) layers, 4.5 Å apart.", "This is the lowest state found from 11 collinear starts. The list's distances and energies, per V, are from rougher runs with fewer k-points, on the structure relaxed from parallel spins. With the two compared states relaxed and with the full k-points, this state lies 0.6 meV per V below parallel spins. The list leaves out further states, from +0.1 up.", "The electrons with a U may settle in several states, and this is the lowest that a search found in this cell."]}}